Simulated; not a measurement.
{"formula": "SnRuS", "space_group": "P2_1/c", "property": "electric field gradients and quadrupole couplings", "method": {"name": "r²SCAN", "program": "dft", "known_error": "In our tests on 74 crystals, 83 quadrupole couplings of various elements lay typically 10% from the measured ones, and within 25% four times in five, though small ones can be far off."}, "notes": ["The gradients are for atoms at rest. Vzz is the tensor's principal value of largest size. A coupling is the size of eQVzz/h, for the isotope's tabulated quadrupole moment Q (Stone, IAEA, INDC(NDS)-0833, 2021).", "Spin–orbit coupling is left out, which can move the gradients at and beside Sn. In our tests it moved some heavy elements' by next to nothing, and Bi's in Bi₂Se₃ by over half."], "caution": "Some of these results are doubtful; see the notes after them.", "structure": {"cell": {"a": 6.228, "b": 6.149, "c": 6.255, "beta": 108.86}, "sites": [["Sn", "4e", 0.1386, 0.13, 0.3757], ["Ru", "4e", 0.3081, 0.5206, 0.3128], ["S", "4e", 0.3549, 0.6396, 0.672]], "relaxed_in": "r²SCAN", "starting_structure": "a calculated one from the Alexandria database"}, "values": {"sites": {"Sn": {"Vzz_1e21_V_per_m2": 29.6, "asymmetry": 0.25}, "Ru": {"Vzz_1e21_V_per_m2": 3.62, "asymmetry": 0.98, "isotope": "101Ru", "quadrupole_coupling_size_MHz": 40.2, "highest_NQR_line_MHz": 10.7}, "S": {"Vzz_1e21_V_per_m2": 2.24, "asymmetry": 0.23, "Vzz_axis": "at 25° to its shortest bond (to Ru)", "isotope": "33S", "quadrupole_coupling_size_MHz": 3.75, "highest_NQR_line_MHz": 1.89}}}, "ground_state": {"method": "r²SCAN", "program": "dft", "energy_above_hull_meV_per_atom": 83, "magnetic_order": "none"}, "notes_on_the_results": {"notes": ["By Löwdin's projections, S's p orbital along the axis of Vzz holds 1.41 electrons, and the two across it 1.45 each on average. These counts move charge from anions to cations, so they compare only between sites with like neighbours, and to about 0.03 electron. In our tests an imbalance of under 0.2 electron followed the gradient poorly.", "At Sn and Ru, a coarser mesh of k-points may change the gradient by up to a quarter, or by 0.04 × 10²¹ V/m² where it is small.", "Where the asymmetry is near 1, Vzz's sign and axis say little."]}, "run_times": {"this_property": ["r²SCAN single point with electric field gradients, 2 runs (12 atoms): 14 s (392 k-points) and 20 s (840 k-points) on 16 vCPUs (AMD EPYC).", "r²SCAN single point (12 atoms, 392 k-points): 20 s on 16 vCPUs (AMD EPYC).", "Together these used 14 vCPU-minutes."]}}